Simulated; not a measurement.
{"formula": "LuPtSi", "space_group": "Pnma", "property": "electric field gradients and quadrupole couplings", "method": {"name": "r²SCAN", "program": "dft", "known_error": "These runs use's own PAW data, which differ from the ground state's."}, "notes": ["The gradients are for atoms at rest. Vzz is the tensor's principal value of largest size. A coupling is the size of eQVzz/h, for the isotope's tabulated quadrupole moment Q (Stone, IAEA, INDC(NDS)-0833, 2021).", "Spin–orbit coupling is left out, which can move the gradients at and beside Lu and Pt. In our tests it moved some heavy elements' by next to nothing, and Bi's in Bi₂Se₃ by over half.", "We haven't compared a gradient at Pt with measurement, so the known error doesn't cover it."], "caution": "Some of these results are doubtful; see the notes after them.", "values": {"sites": {"Lu": {"Vzz_1e21_V_per_m2": 0.86, "asymmetry": 0.16, "isotope": "175Lu", "quadrupole_coupling_size_MHz": 72.3, "highest_NQR_line_MHz": 15.4}, "Pt": {"Vzz_1e21_V_per_m2": 16.7, "asymmetry": 0.07, "Vzz_axis": "towards a neighbouring Si"}, "Si": {"Vzz_1e21_V_per_m2": 2.65, "asymmetry": 0.18}}}, "structure": {"cell": {"a": 6.833, "b": 4.216, "c": 7.379}, "sites": [["Lu", "4c", 0.0027, 0.25, 0.2012], ["Pt", "4c", 0.2991, 0.25, 0.9155], ["Si", "4c", 0.1884, 0.25, 0.5899]], "relaxed_in": "r²SCAN", "starting_structure": "a calculated one from the Materials Project"}, "ground_state": {"method": "r²SCAN", "program": "dft", "energy_above_hull_meV_per_atom": 0, "magnetic_order": "none"}, "notes_on_the_results": {"notes": ["Among the atoms of Pt, Vzz lies along 2 different directions.", "By Löwdin's projections in the DFT code, Pt's d orbitals hold 8.91 electrons, and dxy + dx²−y² − (dxz + dyz)/2 − dz² is −0.04, with z along the axis of Vzz. These counts move charge from anions to cations, so they compare only between sites with like neighbours, and to about 0.03 electron. A positive imbalance makes Vzz more positive, but uneven p orbitals, which aren't counted, often outweigh it.", "The gradient at Pt is what is left of large parts that cancel.", "At Lu and Si, a coarser mesh of k-points may change the gradient by up to a quarter, or by 0.04 × 10²¹ V/m² where it is small."]}, "run_times": {"this_property": ["r²SCAN single point with electric field gradients (12 atoms, 924 k-points): 2.7 min on 4 vCPUs (Intel Xeon).", "r²SCAN single point with electric field gradients on a coarser k-mesh as a check (12 atoms, 400 k-points): 47 s on 4 vCPUs (Intel Xeon).", "r²SCAN single point (12 atoms, 400 k-points): 50 s on 4 vCPUs (AMD EPYC).", "Together these used 17 vCPU-minutes."]}}